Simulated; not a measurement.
{"formula": "Tl2ZrCl5F", "space_group": "I4mm", "property": "electric field gradients and quadrupole couplings", "method": {"name": "r²SCAN+rVV10", "program": "dft", "known_error": "In our tests on 74 crystals, 83 quadrupole couplings of various elements lay typically 10% from the measured ones, and within 25% four times in five, though small ones can be far off."}, "notes": ["The gradients are for atoms at rest. Vzz is the tensor's principal value of largest size. A coupling is the size of eQVzz/h, for the isotope's tabulated quadrupole moment Q (Stone, IAEA, INDC(NDS)-0833, 2021). A site's number counts its element's sites in the structure's order.", "Spin–orbit coupling is left out, which can move the gradients at and beside Tl. In our tests it moved some heavy elements' by next to nothing, and Bi's in Bi₂Se₃ by over half.", "We haven't compared a gradient at Tl with measurement, so the known error doesn't cover it.", "The remaining notes are on the crystal's structure and ground state.", "The gap of a halide in r²SCAN+rVV10 is typically 25 to 35% too narrow, by our tests."], "structure": {"cell": {"a": 7.05, "c": 9.457}, "sites": [["Tl", "4b", 0, 0.5, 0], ["Zr", "2a", 0, 0, 0.2542], ["Cl", "2a", 0, 0, 0.9927], ["Cl", "8c", 0.2485, 0.2485, 0.247], ["F", "2a", 0, 0, 0.4603]], "relaxed_in": "r²SCAN+rVV10", "starting_structure": "a calculated one from the Alexandria database"}, "values": {"sites": {"Tl": {"Vzz_1e21_V_per_m2": 3.7, "asymmetry": 0.04}, "Zr": {"Vzz_1e21_V_per_m2": -9.2, "asymmetry": 0.0, "isotope": "91Zr", "quadrupole_coupling_size_MHz": 39.1, "highest_NQR_line_MHz": 11.7}, "Cl1": {"Vzz_1e21_V_per_m2": 1.58, "asymmetry": 0.0, "Vzz_axis": "along c (towards a neighbouring Zr)", "isotope": "35Cl", "quadrupole_coupling_size_MHz": 3.12, "highest_NQR_line_MHz": 1.56}, "Cl2": {"Vzz_1e21_V_per_m2": 2.68, "asymmetry": 0.44, "Vzz_axis": "towards a neighbouring Zr", "isotope": "35Cl", "quadrupole_coupling_size_MHz": 5.3, "highest_NQR_line_MHz": 2.73}, "F": {"Vzz_1e21_V_per_m2": 0.58, "asymmetry": 0.0}}}, "ground_state": {"method": "r²SCAN+rVV10", "program": "dft", "energy_above_hull_meV_per_atom": 41, "magnetic_order": "none"}, "notes_on_the_results": {"notes": ["By Löwdin's projections, Cl1's p orbital along the axis of Vzz holds 1.78 electrons, and the two across it 1.83 each on average; Cl2's p orbital along the axis of Vzz holds 1.76 electrons, and the two across it 1.82 each on average. These counts move charge from anions to cations, so they compare only between sites with like neighbours, and to about 0.03 electron. In our tests an imbalance of under 0.2 electron followed the gradient poorly."]}, "run_times": {"this_property": ["r²SCAN+rVV10 single point with electric field gradients (9 atoms, 192 k-points): 23 s on 4 vCPUs (Intel Xeon).", "r²SCAN+rVV10 single point (9 atoms, 192 k-points): 26 s on 4 vCPUs (Intel Xeon).", "Together these used 3.3 vCPU-minutes."]}}